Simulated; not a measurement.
{"film": "amorphous In–Ga oxide (In:Ga = 2:1)", "defect": "one added H", "method": "Plane-wave PAW DFT in VASP 6.6.1, with the potentials In_d, Ga_d_GW, Zn, O and H, at 450 eV, in a periodic amorphous cell of about 72 metal atoms, made self-consistent at the one k-point (¼, ¼, ¼). Each run begins with a rough one in PBEsol, which in a charged cell gives a BRMIX warning, as it starts from neutral atoms. Every run is a single point at a structure that r²SCAN relaxed in our DFT code, in a cell that a learned potential had quenched. A defect's structure is a minimum from a search about one site. It needn't be the lowest there, nor its charge the stable one. The cell has one defect for about 100 O, and a uniform background cancels any charge. Its O are matched to the perfect film's by the least movement, which also names any vacant site, and a distance from the defect is from the nearest of that site and its H. The O K edge is the absorption of X-rays by one O's 1s electron, in the dipole approximation, as the mean of three polarisations. The cell is made self-consistent, without spin, with a whole 1s electron or half of one taken from that O and from the cell, in the meta-GGA r²SCAN or LAK. With that density held, the empty levels are found at four special k-points. A line's energy is its level, plus the cost in total energy of the whole hole in the same functional, plus one constant for each method, which puts crystalline ZnO's highest peak at 537.6 eV, the median of seven published spectra, which span 1.1 eV. Lines are Gaussians, 1 eV wide at half height, and there are no vibrations or excitations of a second electron. Everything is for 528 to 548 eV. The edge is where the cross-section first reaches 0.25 Mb, the mean energy is weighted by it, and a peak is a maximum that stands out by 3% of the highest. An initial-state shift is the depth of r²SCAN's 1s level with no hole, less the mean in the perfect cell. For that, the levels of the half of the atoms that lie furthest from the defect are aligned with the perfect cell's. The O is the hydroxyl's, or at a vacancy the one within 4 Å whose level the vacancy changes most, up or down. It's compared with the O at the same site of the perfect film. A film's spectrum would be the mean over all its O. The initial-state shifts aren't corrected for the charged defect's periodic images or background. In, Ga and Zn count as bonded to O within 2.65, 2.35 and 2.5 Å, and to H within 2.45, 2.2 and 2.25, and H to O within 1.3.", "film's_making": "The film is modelled by 8 cubic, periodic and stoichiometric cells of 180 atoms, with no surface and no hydrogen of their own. A learned potential cooled each from a melt, at 10 K/ps from 1,900 to 700 K, at no pressure. r²SCAN relaxed the cells to zero pressure, though a cube keeps a shear stress of about 1 GPa, and aged them: it put a vacancy (neutral, and +2) or a proton at each O, or a hydride beside each metal atom, relaxed, undid that and relaxed again, and kept any form that was over 0.04 eV lower with no O–O or metal–metal bond. A wider search can still find lower ones. A sputtered or ALD film isn't made so, and its structure may differ.", "known_errors": "At three sites in r²SCAN with a whole hole, a 3×3×3 mesh in place of the four k-points changed the cross-section by 1% on average, and moved the edge and peaks by at most 0.1 eV, though a faint peak can come or go. No larger cell was tried, and no second code has repeated a spectrum.", "lab_check": "Six measured peaks of crystalline β-Ga₂O₃, In₂O₃ and Mg(OH)₂ were compared with our nearest ones. On the scale that we had fixed beforehand, from the highest peaks of ZnO and MgO, r²SCAN's with a whole hole were 1.0 eV off on average, or 30% of the peaks' spacing, which misses our bar of 15%. That matched different peaks of MgO, so after seeing the spectra we set the scale here on ZnO alone. On it the miss is 0.5 eV (15%) with a whole hole in either functional, which is no fresh test. Half a hole does as well on the oxides, but gives no separate first peak in the hydroxide. The heights weren't checked, and we found no measured spectrum of a film like these or of a defect.", "series": "O K edges: added H atoms in amorphous In–Ga oxide (In:Ga = 2:1)", "cell": {"name": "cell 3, site 81", "atoms_with_no_defect": "In48 Ga24 O108", "side_Å": 13.19, "film's_density_g/cm³": 6.44}, "charge": "+1", "hydrogen_is": "a hydroxyl", "atoms_within_4_Å_of_the_defect_or_described_below,_by_their_numbers_in_this_cell,_xyz_in_Å": "H 180: 0.00 0.00 0.00; O 171: 0.91 0.17 0.29; O 89: 0.33 -0.59 -2.20; O 130: -1.55 1.11 1.31; In 7: 1.92 -1.20 -0.81; In 43: 0.35 1.90 1.47; O 134: -0.45 2.42 -0.72; O 81: -0.50 -2.68 0.29; O 103: 0.09 -0.75 2.64; In 0: 0.35 1.43 -2.58; Ga 54: 0.40 -2.40 1.90; Ga 69: -1.71 -0.20 2.62; Ga 58: -2.32 -2.45 0.18; In 31: -2.56 2.29 -0.24; O 179: -2.88 -1.28 1.52; Ga 64: -1.06 -1.48 -3.11; O 87: -2.41 -2.22 -1.65; O 88: 2.24 -2.45 1.59; O 158: 2.40 2.42 1.41; O 102: 3.81 0.05 0.65; O 109: 3.42 -0.27 -1.90; O 178: -3.82 0.54 -0.76; O 120: 2.01 -3.19 -1.31", "O": "atom 171", "is": "a hydroxyl's O", "neighbours_(and_how_many_O_each_metal_has)": "In at 2.03 Å (4 O), In at 2.17 Å (6 O); H at 0.969 Å", "from_the_defect_Å": 0.97, "in_the_perfect_film": "Ga at 1.89 Å (4 O), In at 2.11 Å (5 O), In at 2.21 Å (6 O), In at 2.41 Å (6 O)", "moved_from_there_Å": 1.04, "initial-state_shift_in_r²SCAN_eV": 0.2, "of_which_the_change_from_the_perfect_film_eV": 0.05, "absorption_in_the_perfect_film": {"cross-section_in_Mb_at_every_0.5_eV_from_528_eV": {"r²SCAN, whole hole": "0.00 0.00 0.00 0.00 0.00 0.03 0.12 0.28 0.46 0.60 0.89 1.12 0.97 0.65 0.42 0.44 0.48 0.45 0.44 0.49 0.62 0.80 0.96 0.93 0.88 0.83 0.68 0.53 0.42 0.35 0.28 0.25 0.28 0.33 0.35 0.36 0.36 0.37 0.38 0.41 0.42", "r²SCAN, half a hole": "0.00 0.00 0.00 0.00 0.02 0.06 0.15 0.32 0.47 0.67 0.99 1.14 0.97 0.67 0.57 0.58 0.58 0.52 0.47 0.51 0.62 0.86 1.05 1.02 1.04 1.07 0.93 0.74 0.59 0.45 0.34 0.32 0.36 0.40 0.42 0.41 0.40 0.41 0.43 0.46 0.47", "LAK, whole hole": "0.00 0.00 0.00 0.00 0.01 0.05 0.15 0.32 0.46 0.59 0.89 1.09 0.92 0.60 0.40 0.44 0.47 0.43 0.41 0.48 0.60 0.75 0.90 0.87 0.83 0.79 0.65 0.53 0.43 0.35 0.29 0.26 0.29 0.34 0.35 0.35 0.36 0.37 0.38 0.41 0.42"}, "peaks_in_eV_(and_Mb)": {"r²SCAN, whole hole": "533.5 (1.12), 535.9 (0.48), 539.1 (0.97)", "r²SCAN, half a hole": "533.5 (1.14), 539.1 (1.05), 540.3 (1.07)", "LAK, whole hole": "533.5 (1.09), 535.8 (0.47), 539.1 (0.91)"}, "edge_eV": {"r²SCAN, whole hole": 531.41, "r²SCAN, half a hole": 531.3, "LAK, whole hole": 531.31}, "mean_energy_eV": {"r²SCAN, whole hole": 538.64, "r²SCAN, half a hole": 538.79, "LAK, whole hole": 538.64}}, "absorption_with_the_defect": {"cross-section_in_Mb_at_every_0.5_eV_from_528_eV": {"r²SCAN, whole hole": "0.00 0.00 0.00 0.00 0.00 0.00 0.00 0.03 0.08 0.18 0.31 0.40 0.57 0.90 1.37 1.52 0.99 0.53 0.45 0.52 0.55 0.59 0.66 0.81 0.89 0.84 0.77 0.64 0.52 0.44 0.40 0.39 0.40 0.43 0.47 0.53 0.55 0.56 0.51 0.47 0.49", "r²SCAN, half a hole": "0.00 0.00 0.00 0.00 0.00 0.00 0.01 0.04 0.09 0.18 0.29 0.40 0.53 0.58 0.57 0.69 1.01 1.01 0.78 0.68 0.63 0.59 0.70 0.96 1.09 1.08 0.98 0.83 0.67 0.57 0.52 0.49 0.48 0.50 0.55 0.57 0.62 0.64 0.58 0.58 0.63", "LAK, whole hole": "0.00 0.00 0.00 0.00 0.00 0.00 0.00 0.02 0.08 0.17 0.30 0.42 0.65 1.11 1.54 1.36 0.76 0.44 0.42 0.49 0.55 0.60 0.65 0.77 0.84 0.80 0.73 0.62 0.53 0.46 0.42 0.39 0.40 0.40 0.44 0.50 0.52 0.54 0.52 0.47 0.48"}, "peaks_in_eV_(and_Mb)": {"r²SCAN, whole hole": "535.3 (1.56), 540.0 (0.89), 546.4 (0.56)", "r²SCAN, half a hole": "536.2 (1.07), 540.1 (1.10), 546.3 (0.64)", "LAK, whole hole": "535.1 (1.56), 540.0 (0.84), 546.5 (0.54)"}, "edge_eV": {"r²SCAN, whole hole": 532.76, "r²SCAN, half a hole": 532.82, "LAK, whole hole": 532.82}, "mean_energy_eV": {"r²SCAN, whole hole": 539.54, "r²SCAN, half a hole": 540.16, "LAK, whole hole": 539.49}}, "change_from_the_perfect_film_eV": {"edge": {"r²SCAN, whole hole": 1.34, "r²SCAN, half a hole": 1.52, "LAK, whole hole": 1.51}, "mean energy": {"r²SCAN, whole hole": 0.9, "r²SCAN, half a hole": 1.37, "LAK, whole hole": 0.85}}, "run_times": ["r²SCAN ground state, with core levels and field gradients, in VASP, 2 runs (180 to 181 atoms): 665 to 1,109 s each on 16 vCPUs (AMD EPYC).", "r²SCAN single point with a core hole, and its absorption at that density, in VASP, 2 runs (180 to 181 atoms): 2,522 to 3,209 s each on 16 vCPUs (AMD EPYC).", "r²SCAN single point with half a core hole, and its absorption at that density, in VASP, 2 runs (180 to 181 atoms): 2,452 to 3,087 s each on 16 vCPUs (AMD EPYC, Intel Xeon).", "LAK single point with a core hole, and its absorption at that density, in VASP, 2 runs (180 to 181 atoms): 2,730 to 3,209 s each on 16 vCPUs (AMD EPYC).", "LAK ground state, with core levels and field gradients, in VASP, 2 runs (180 to 181 atoms): 829 to 1,171 s each on 16 vCPUs (AMD EPYC)."]}